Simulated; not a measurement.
{"title": "On fluorinated monoclinic HfO₂(-111), with 18.3 F per nm², HBr hands one Br to one Hf atom, and leaves with one of the surface's halogen atoms", "sort": "barrier of a ligand exchange", "process": "A model of a step in thermal atomic layer etching. Materials and reagents are varied systematically, so this pair needn't be a known or workable etch.", "equation": "F* + HBr → Br* + HF", "notation": "A star marks what is bound to the surface. Each gas is the one written molecule, though some would condense or form dimers, as those of Al and Ga do strongly.", "surface": "fluorinated monoclinic HfO₂(-111), with 18.3 F per nm². The reacting atom is one of the top Hf atoms, chosen for its bonds to F. It starts with 5 F and 3 O as neighbours, of which 1 F is terminal. Only paths that hand the ligand to that atom were searched.", "series": [{"series": "On fluorides and fluorinated surfaces, HBr hands one Br to a metal atom, and leaves with one of the surface's halogen atoms", "what_changes": "the surface", "here": "fluorinated monoclinic HfO₂(-111), with 18.3 F per nm²"}, {"series": "On surfaces of HfO₂ that end in a halide, HBr hands one Br to a metal atom, and leaves with one of the surface's halogen atoms", "what_changes": "the face or the site", "here": "fluorinated monoclinic HfO₂(-111), with 18.3 F per nm²"}, {"series": "On fluorinated monoclinic HfO₂(-111), with 18.3 F per nm², a reagent hands one Br to one Hf atom, and leaves with one of the surface's halogen atoms", "what_changes": "the reagent", "here": "HBr"}, {"series": "On fluorinated monoclinic HfO₂(-111), with 18.3 F per nm², HL hands one L to one Hf atom, and leaves with one of the surface's halogen atoms", "what_changes": "the ligand L", "here": "Br"}], "method": {"slab": "The slab was cut from the bulk crystal, with 3 trilayers, of which the lowest is held. Some of the top layer's O were each exchanged for two F, at places that were sought with the learned potential PET-MAD and ranked in r²SCAN+rVV10. That layer is an oxyfluoride, with about a quarter of the F below the surface. Its back has the same ending, which is held too. For this record DFT relaxed all but the 48 held atoms of the slab's 132 (Hf₃₆O₄₈F₄₈), in a periodic cell of 11.87 by 12.09 Å at 114° (1.31 nm²) that is 25 Å high.", "dft": "Plane-wave PAW DFT, with a cutoff of 570 eV (around which the plane waves fade out), the Γ point alone, Gaussian smearing of 0.02 eV and a dipole correction. Each gas is one molecule in a box, at the same cutoff. Structures were converged on r²SCAN+rVV10's own forces, to 0.03 eV/Å unless a doubt says otherwise, by our optimiser, in which a learned potential only chooses the next point. Each energy is then a single point with a search for lower electronic states, magnetic ones included. The values in HSE06-D3(BJ), rev-vdW-DF2, RPBE and ωB97M-V are such single points on r²SCAN+rVV10's structures, and not those methods' own minima or saddles. RPBE has no dispersion term, so can put a state that dispersion binds, as it does a large adsorbed molecule, far too high.", "search": "Paths were searched with the potential PET-MAD (PET-MAD-S 1.6, learned from r²SCAN without spin), with D3(BJ) added. From 15 choices of reacting atoms it relaxed 193 poses with the bonds half made, tried to climb from 34 of them to saddles, and drove the bonds from 20 other starts, and found 25 paths, repeats included. The choices were of these sorts: H goes to a terminal F of the same Hf atom; H goes to a terminal F that isn't bonded to that Hf atom; H goes to a bridging F of the same Hf atom; H goes to a bridging F that isn't bonded to that Hf atom. 4 of the lowest paths were then tried in DFT. The record gives one that runs downhill from the gas if there is one, and otherwise the lowest, preferring those without side reactions. Each saddle has a negative curvature in DFT, and was followed down on both sides. A lower path, or another reaction altogether, may exist. Any barrier between the gas and the path's start wasn't searched for in DFT. Where a path's products lie above its saddle, it was ranked mostly by their energy in the potential. The potential also searched for deeper bound states, from about 30 starts in which the ligand had already passed. In r²SCAN+rVV10, none had a rise to the products over 0.1 eV above the path's largest.", "zero_point_terms": "They are harmonic, from the vibrations of 6 atoms at and around the reacting bonds, with all the others held.", "warnings": "The optimiser's points go through the program's interface for dynamics, which can warn of a trajectory's energy whenever the search jumps to an unrelated structure. A real change of electronic state at a given structure shows against its single point, and is then listed as a doubt."}, "known_errors": ["This sort missed our check against the temperatures at which chlorosilanes begin to exchange Cl for F on fluoride powders, which tests only an order. Over 14 cases, the path's highest point over the free reagent in r²SCAN+rVV10 put 16 of 22 like pairs (73%) in the measured order, where the mark was 75% and chance gives 50%. No other reagent or sort of surface was tested. Si(CH₃)₄, which doesn't react, lay above SiCl₄ on 5 of the 5 fluorides that have both values, where the mark was 5 of 6. No single step's measured barrier was found.", "A search with twice the effort and another seed led DFT to a highest saddle or a product over 0.1 eV lower in 8 of 28 repeated cases (by up to 1.19 eV), and to another sort of outcome in 3. On bare oxides alone, it found a lower one in 4 of 7. A finer k-mesh changed 14 cases' energies by 0.003 eV on average (0.4% of their mean size), and by at most 0.01.", "Molecules and crystals passed our check of the changes between like cases, against measured or tabulated enthalpies, which include the vibrations that these energies lack. r²SCAN+rVV10's mean errors, with their shares of the enthalpies' mean size, were 0.17 eV (5%) for 19 sublimations of halides, 0.10 eV (9%) for 13 gaseous dimers and adducts, 0.31 eV (33%) for 9 gas reactions that each exchange two to four F for Cl (half of it from InF₃ alone) and 0.33 eV (35%) for 4 reactions that form gaseous acetylacetonates. In the first two groups its values mostly lie above the enthalpies. On r²SCAN+rVV10's structures the four shares were 4, 8, 50 and 52% in HSE06-D3(BJ); 11, 10, 39 and 46% in rev-vdW-DF2; 43, 42, 41 and 53% in RPBE; 4, 5, 35 and 24% in ωB97M-V.", "Energies are electronic ones, extrapolated to no smearing, with no zero-point, thermal or entropy terms and no spin–orbit coupling. They hold for this slab and coverage, and the slab's size wasn't varied for this case."], "doubts": ["Some of these results are doubtful; see the notes after them."], "reacting_bonds": {"site_and_mechanism": "H goes to a bridging F that isn't bonded to that Hf atom", "bonds_to_form": ["Br134–Hf112", "H133–F125"], "bonds_to_break": ["H133–Br134"]}, "outcome": "One saddle was found on the path. The step's largest rise is from the path's start to the products apart.", "values": [{"quantity": "barrier, for a part of the step", "definition": "The energy of the saddle less that of the path's start.", "eV": {"r²SCAN+rVV10": 1.05, "HSE06-D3(BJ)": 0.77, "rev-vdW-DF2": 0.72, "RPBE": -0.4, "ωB97M-V": 1.17}, "agreement": "The slab's 4 methods with dispersion span 0.45 eV, or 43% of r²SCAN+rVV10's value. RPBE, without dispersion, has the opposite sign to r²SCAN+rVV10.", "zero_point_term_to_add_eV": {"r²SCAN+rVV10": 0.05}}, {"quantity": "saddle's energy from the gas, for a part of the step", "definition": "The energy of the saddle less that of the reactants apart. It's negative where the saddle lies below the gas's level.", "eV": {"r²SCAN+rVV10": 0.68, "HSE06-D3(BJ)": 0.38, "rev-vdW-DF2": 0.46, "RPBE": -0.12, "ωB97M-V": 0.78}, "agreement": "The slab's 4 methods with dispersion agree on the sign, and span 0.40 eV, or 59% of r²SCAN+rVV10's value. RPBE, without dispersion, has the opposite sign to r²SCAN+rVV10.", "zero_point_term_to_add_eV": {"r²SCAN+rVV10": 0.1}}, {"quantity": "reverse barrier, for a part of the step, with further reactions", "definition": "The energy of the saddle less that of the path's end. It isn't that of the equation as written, since other bonds have changed too (in the path's end, F130–H133 formed).", "eV": {"r²SCAN+rVV10": 0.6, "HSE06-D3(BJ)": 0.59, "rev-vdW-DF2": 0.58, "RPBE": 0.44, "ωB97M-V": 0.56}, "agreement": "The slab's 4 methods with dispersion span 0.04 eV, or 7% of r²SCAN+rVV10's value.", "zero_point_term_to_add_eV": {"r²SCAN+rVV10": 0.0}}, {"quantity": "largest rise", "definition": "Each method's own largest rise from one state to a later one, between the reactants and the products, among the states that it calculated. In r²SCAN+rVV10 it's from the path's start to the products apart.", "eV": {"r²SCAN+rVV10": 1.51, "HSE06-D3(BJ)": 1.03, "rev-vdW-DF2": 0.93, "RPBE": 0.28, "ωB97M-V": 1.52}, "agreement": "The slab's 4 methods with dispersion span 0.59 eV, or 39% of r²SCAN+rVV10's value.", "zero_point_term_to_add_eV": {"r²SCAN+rVV10": 0.0}}, {"quantity": "adsorption energy", "definition": "The energy of the path's start less that of the reactants apart. It's negative where the gas binds, before it reacts. Only places near the reacting sites were searched.", "eV": {"r²SCAN+rVV10": -0.37, "HSE06-D3(BJ)": -0.39, "rev-vdW-DF2": -0.25, "RPBE": 0.28, "ωB97M-V": -0.39}, "agreement": "The slab's 4 methods with dispersion agree on the sign, and span 0.14 eV, or 38% of r²SCAN+rVV10's value. RPBE, without dispersion, has the opposite sign to r²SCAN+rVV10.", "zero_point_term_to_add_eV": {"r²SCAN+rVV10": 0.05}}, {"quantity": "reaction energy", "definition": "The energy of the products apart less that of the reactants apart. It's negative where the step releases energy. The surface after was relaxed from this path's end, and may not be in its lowest form.", "eV": {"r²SCAN+rVV10": 1.14, "HSE06-D3(BJ)": 0.64, "rev-vdW-DF2": 0.68, "RPBE": -0.38, "ωB97M-V": 1.13}, "agreement": "The slab's 4 methods with dispersion agree on the sign, and span 0.50 eV, or 44% of r²SCAN+rVV10's value. RPBE, without dispersion, has the opposite sign to r²SCAN+rVV10.", "zero_point_term_to_add_eV": {"r²SCAN+rVV10": 0.04}}, {"quantity": "reaction energy before anything leaves, with further reactions", "definition": "The energy of the path's end less that of the reactants apart. It isn't that of the equation as written, since other bonds have changed too (in the path's end, F130–H133 formed).", "eV": {"r²SCAN+rVV10": 0.08, "HSE06-D3(BJ)": -0.21, "rev-vdW-DF2": -0.11, "RPBE": -0.56, "ωB97M-V": 0.22}, "agreement": "The slab's 4 methods with dispersion disagree on the sign, and span 0.43 eV. RPBE, without dispersion, has the opposite sign to r²SCAN+rVV10.", "zero_point_term_to_add_eV": {"r²SCAN+rVV10": 0.1}}, {"quantity": "desorption energy of what leaves, with further reactions", "definition": "The energy of the products apart less that of the path's end. It includes the surface's relaxation afterwards, and no barrier to it was searched for. It isn't that of the equation as written, since other bonds have changed too (in the path's end, F130–H133 formed).", "eV": {"r²SCAN+rVV10": 1.06, "HSE06-D3(BJ)": 0.85, "rev-vdW-DF2": 0.79, "RPBE": 0.19, "ωB97M-V": 0.91}, "agreement": "The slab's 4 methods with dispersion agree on the sign, and span 0.27 eV, or 25% of r²SCAN+rVV10's value. RPBE, without dispersion, has the same sign as r²SCAN+rVV10.", "zero_point_term_to_add_eV": {"r²SCAN+rVV10": -0.06}}, {"quantity": "reaction energy once the surface has settled", "definition": "The same equation's energy, with the surface after in the lowest form that a separate search found for the ligand on that atom. It was relaxed by DFT, at a cutoff of 570 eV throughout, and no path to it was calculated. This record's doubts don't cover that form. r²SCAN+rVV10 chose that product, and in RPBE the path's own is lower.", "eV": {"r²SCAN+rVV10": 0.47, "rev-vdW-DF2": 0.47, "RPBE": 0.65, "HSE06-D3(BJ)": 0.27, "ωB97M-V": 0.42}, "agreement": "The slab's 4 methods with dispersion agree on the sign, and span 0.20 eV, or 43% of r²SCAN+rVV10's value. RPBE, without dispersion, has the same sign as r²SCAN+rVV10."}], "notes": ["Where two minima follow each other on the path, the saddle between them wasn't located. They can differ in conformation or in bonding.", "No rate is given, since the barrier or the vibrations that were calculated don't support one."], "states": {"about": "All of these are r²SCAN+rVV10's, unless a key names another method. An atom's number is its place in the cell, and a bonded neighbour is any atom within about 1.3 times the sum of the covalent radii, which at a saddle can be a mere contact. Energies count from the surface before the step, with any arriving gas far away. An imaginary wavenumber is from DFT's curvature along a direction that the optimiser's model gave, so its size is a lower limit. Stiff vibrations are the harmonic ones above 1300 cm⁻¹, of the atoms around the reacting bonds alone. A slab's gap and edges are those of the whole thin slab at its k-points, surface states and underside included, so they aren't the material's own. Where a molecule has no bound empty level, its LUMO is a state of its box. The dipole is the whole cell's, and is positive where its positive end is on top.", "in_order": [{"state": "the surface before the step", "is": "a minimum", "bonded_neighbours_Å": {"Hf112": "F131 1.89, F102 2.18, F119 2.21, F122 2.32, F116 2.42, O109 2.02, O89 2.15, O86 2.17", "F125": "Hf104 2.00, Hf106 2.35"}, "bader_charges_e": {"Hf112": 2.82, "F125": -0.72}, "gap_eV": {"r²SCAN+rVV10": 5.26, "HSE06-D3(BJ)": 6.45}, "band_edges_from_the_vacuum_eV": {"r²SCAN+rVV10": {"highest_filled": -9.73, "lowest_empty": -4.48}, "HSE06-D3(BJ)": {"highest_filled": -10.62, "lowest_empty": -4.17}}, "dipole_e_Å": 0.02}, {"state": "the arriving gas", "is": "a molecule of HBr", "lengths_Å": {"H133–Br134": 1.42}, "stiff_vibrations_per_cm": [2637], "bonded_neighbours_Å": {"H133": "Br134 1.42", "Br134": "H133 1.42"}, "bader_charges_e": {"H133": 0.13, "Br134": -0.13}, "homo_lumo_gap_eV": {"r²SCAN+rVV10": 6.8, "HSE06-D3(BJ)": 7.32}}, {"state": "the path's start", "is": "a minimum", "energy_eV": -0.37, "lengths_Å": {"Br134–Hf112": 4.68, "H133–F125": 2.54, "H133–Br134": 1.42}, "stiff_vibrations_per_cm": [2601], "bonded_neighbours_Å": {"Hf112": "F131 1.89, F102 2.18, F119 2.21, F122 2.32, F116 2.40, O109 2.02, O89 2.15, O86 2.17", "F125": "Hf104 2.03, Hf106 2.24", "H133": "Br134 1.42", "Br134": "H133 1.42"}, "bader_charges_e": {"Hf112": 2.82, "F125": -0.74, "H133": 0.17, "Br134": -0.1, "sum over the atoms from the gas": 0.07}, "gap_eV": {"r²SCAN+rVV10": 4.28, "HSE06-D3(BJ)": 5.18}, "dipole_e_Å": 0.21}, {"state": "intermediate 1", "is": "a minimum", "energy_eV": 0.62, "lengths_Å": {"Br134–Hf112": 2.5, "H133–F125": 0.97, "H133–Br134": 2.03}, "other_bonds_since_the_reactants": "O86–Hf112, O89–Hf112, F102–Hf112, Hf106–F125, Hf107–F124 and Hf112–F116 parted"}, {"state": "the saddle", "is": "a saddle", "energy_eV": 0.68, "lengths_Å": {"Br134–Hf112": 2.48, "H133–F125": 0.94, "H133–Br134": 2.54}, "angles_deg": {"H133–Br134–Hf112": 89, "Br134–H133–F125": 118}, "imaginary_wavenumber_per_cm": 358, "stiff_vibrations_per_cm": [3733], "bonded_neighbours_Å": {"Hf112": "F131 1.88, F122 2.02, F119 2.05, O109 2.06, Br134 2.48", "F125": "H133 0.94, Hf104 2.33", "H133": "F125 0.94", "Br134": "Hf112 2.48"}, "bader_charges_e": {"Hf112": 2.71, "F125": -0.76, "H133": 0.77, "Br134": -0.55}, "gap_eV": {"r²SCAN+rVV10": 5.01, "HSE06-D3(BJ)": 6.14}, "dipole_e_Å": 0.6, "other_bonds_since_the_reactants": "O86–Hf112, O89–Hf112, F102–Hf112, Hf106–F125, Hf107–F124 and Hf112–F116 parted"}, {"state": "the path's end", "is": "a minimum", "energy_eV": 0.08, "lengths_Å": {"Br134–Hf112": 2.43, "H133–F125": 1.27, "H133–Br134": 4.13}, "stiff_vibrations_per_cm": [1797], "bonded_neighbours_Å": {"Hf112": "F131 1.88, F122 2.03, F119 2.06, O109 2.07, Br134 2.43", "F125": "H133 1.27, Hf104 2.08", "H133": "F130 1.06, F125 1.27", "Br134": "Hf112 2.43"}, "bader_charges_e": {"Hf112": 2.68, "F125": -0.75, "H133": 0.75, "Br134": -0.52}, "gap_eV": {"r²SCAN+rVV10": 4.73, "HSE06-D3(BJ)": 5.63}, "dipole_e_Å": 0.43, "other_bonds_since_the_reactants": "F130–H133 formed, and O86–Hf112, O89–Hf112, F102–Hf112, Hf106–F125, Hf107–F124 and Hf112–F116 parted"}, {"state": "the surface after the step", "is": "a minimum", "lengths_Å": {"Br134–Hf112": 2.44}, "bonded_neighbours_Å": {"Hf112": "F131 1.88, F122 2.02, F119 2.08, O109 2.05, Br134 2.44", "Br134": "Hf112 2.44"}, "bader_charges_e": {"Hf112": 2.69, "Br134": -0.52}, "gap_eV": {"r²SCAN+rVV10": 4.63, "HSE06-D3(BJ)": 5.52}, "band_edges_from_the_vacuum_eV": {"r²SCAN+rVV10": {"highest_filled": -8.96, "lowest_empty": -4.33}, "HSE06-D3(BJ)": {"highest_filled": -9.54, "lowest_empty": -4.02}}, "dipole_e_Å": 0.27, "other_bonds_since_the_reactants": "O86–Hf104 formed, and O86–Hf112, O89–Hf112, F102–Hf112, Hf107–F124 and Hf112–F116 parted"}, {"state": "the leaving gas", "is": "a molecule of HF", "lengths_Å": {"H133–F125": 0.92}, "stiff_vibrations_per_cm": [4093], "bonded_neighbours_Å": {"F125": "H133 0.92", "H133": "F125 0.92"}, "bader_charges_e": {"F125": -0.72, "H133": 0.72}, "homo_lumo_gap_eV": {"r²SCAN+rVV10": 9.74, "HSE06-D3(BJ)": 10.74}}]}, "structures": {"about": "Positions in Å of the reacting groups and the atoms that hold them, with the vacuum along +z. The minima and saddles are r²SCAN+rVV10's. The slab is periodic in its plane, so two bonded atoms may be printed a cell apart.", "the path's start": "Hf104 5.13 10.64 14.63; Hf106 8.21 9.26 14.74; Hf112 5.52 14.34 15.03; F125 6.58 10.17 15.97; F130 5.20 7.53 16.81; H133 5.47 10.00 18.24; Br134 4.37 10.84 17.91", "the saddle": "Hf104 5.04 10.62 14.52; Hf106 8.39 9.17 14.59; Hf112 5.34 13.71 16.64; F125 5.84 10.32 16.69; F130 5.01 7.55 16.81; H133 5.35 10.29 17.49; Br134 5.06 12.47 18.77", "the path's end": "Hf104 5.03 10.61 14.61; Hf106 8.39 9.18 14.58; Hf112 5.39 13.71 16.65; F125 5.70 10.11 16.52; F130 5.24 7.86 16.84; H133 5.51 8.89 16.81; Br134 5.19 12.52 18.76"}, "notes_on_the_results": {"doubts": ["H133–Br134 parted between the path's start and intermediate 1, where no saddle was located, so the saddles given are those of other parts of the step.", "Intermediate 1 lies 0.99 eV above the path's start. No path up to it was converged, so a higher saddle may lie there.", "By the path's end, F130–H133 formed too. The equation doesn't show that, and the energies include it.", "Another proposed path, which might be lower, came to nothing in DFT. The path has a hump, at which no saddle was found.", "The potential also found a route to the products apart with no saddle, whose top it puts at +0.4 eV, so the gas may be able to leave without crossing this one.", "By the surface after the step, Hf112 has lost 4 further bonds and risen 1.6 Å. So this path also pulls that atom from its site, and says little about the step at a more open one.", "DFT also converged a saddle 0.26 eV lower, on a proposed path that it didn't follow. That may belong to only a part of the step or lead to a poorer product, or the barrier may be that much lower.", "This path leaves the surface 0.67 eV above its lowest form, so its reaction energy, and any rise to its products, overstate what the exchange has to cost."]}, "run_times": ["search for a molecule's low forms with the learned potential OrbMol-v2, 2 runs (2 atoms): 9 to 16 s each on 8 vCPUs (AMD EPYC).", "search for the step's paths with the learned potential PET-MAD and D3(BJ) (134 atoms): 4,866 s on 16 vCPUs (AMD EPYC).", "r²SCAN+rVV10 relaxation, with the learned potential PET-MAD choosing the steps, 12 runs (132 to 134 atoms): 49 to 301 s each on 16 vCPUs (AMD EPYC, Intel Xeon).", "r²SCAN+rVV10 single point, with a search for lower electronic states, 16 runs (132 to 134 atoms): 107 to 475 s each on 16 vCPUs (AMD EPYC, AMD EPYC 9755, Intel Xeon, Intel Xeon 6975P-C).", "r²SCAN+rVV10 relaxation of a molecule in the DFT code, with the learned potential PET-MAD choosing the steps, 3 runs (2 atoms): 10 to 15 s each on 8 vCPUs (AMD EPYC).", "r²SCAN+rVV10 single point of a molecule in the DFT code, with a search for lower electronic states, 5 runs (2 atoms): 13 to 36 s each on 8 vCPUs (AMD EPYC, AMD EPYC 9755).", "r²SCAN+rVV10 search for saddles and their ends in the DFT code, with the learned potential PET-MAD choosing the steps (134 atoms): 4,733 s on 16 vCPUs (AMD EPYC).", "rev-vdW-DF2 single point of a molecule in the DFT code, with a search for lower electronic states, 4 runs (2 atoms): 14 to 19 s each on 8 vCPUs (AMD EPYC).", "RPBE single point of a molecule in the DFT code, with a search for lower electronic states, 4 runs (2 atoms): 8 to 9 s each on 8 vCPUs (AMD EPYC).", "HSE06-D3(BJ) single point of a molecule in the DFT code, with a search for lower electronic states, 4 runs (2 atoms): 13 to 21 s each on 8 vCPUs (AMD EPYC).", "ωB97M-V single point of a molecule in the DFT code, with a search for lower electronic states, 4 runs (2 atoms): 32 to 66 s each on 8 vCPUs (AMD EPYC).", "rev-vdW-DF2 single point, with a search for lower electronic states, 3 runs (132 atoms): 51 to 131 s each on 16 vCPUs (AMD EPYC, Intel Xeon).", "RPBE single point, with a search for lower electronic states, 3 runs (132 atoms): 47 to 94 s each on 16 vCPUs (AMD EPYC).", "HSE06-D3(BJ) single point, with a search for lower electronic states, 3 runs (132 atoms): 22 to 24 s each on one H200.", "ωB97M-V single point, with a search for lower electronic states, 3 runs (132 atoms): 54 to 57 s each on one H200.", "rev-vdW-DF2 single points on 4 structures in the DFT code, with a search for lower electronic states (134 atoms): 260 s on 16 vCPUs (AMD EPYC).", "RPBE single points on 4 structures in the DFT code, with a search for lower electronic states (134 atoms): 198 s on 16 vCPUs (AMD EPYC).", "HSE06-D3(BJ) single points on 4 structures in the DFT code, with a search for lower electronic states (134 atoms): 86 s on one H100.", "ωB97M-V single points on 4 structures in the DFT code, with a search for lower electronic states (134 atoms): 213 s on one H100.", "r²SCAN+rVV10 force constants by finite differences in the DFT code, 5 runs (132 to 134 atoms): 263 to 1,242 s each on 16 vCPUs (AMD EPYC, Intel Xeon).", "r²SCAN+rVV10 force constants by finite differences in the DFT code, 2 runs (2 atoms): 31 to 41 s each on 8 vCPUs (AMD EPYC).", "search for bound states with the learned potential PET-MAD and D3(BJ) (134 atoms): 278 s on 16 vCPUs (Intel Xeon).", "search for low forms with the learned potential PET-MAD and D3(BJ) (132 atoms): 2,081 s on 16 vCPUs (AMD EPYC).", "r²SCAN+rVV10 relaxation of a molecule in the DFT code, with the learned potential OrbMol-v2 choosing the steps, 2 runs (2 atoms): 12 to 13 s each on 16 vCPUs (AMD EPYC)."]}